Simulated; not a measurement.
{"formula": "CaSO4", "space_group": "P2_1/c", "property": "quasiparticle band gap", "method": {"name": "G₀W₀ from r²SCAN, without phonons or spin–orbit coupling", "program": "dft", "known_error": "In our tests on 11 crystals to which it gave over 7 eV, G₀W₀ from r²SCAN missed the measured band gap by 0.45 eV on average and by up to 0.9, and was too wide in all five oxides and too narrow in three of four fluorides."}, "notes": ["Excitons absorb light below this gap: by some tens of meV in a covalent semiconductor, by up to several tenths of an eV in an oxide, and by 1 to 4 eV where molecular ions or separate groups, such as NO₂⁻ or VO₄³⁻, hold them.", "The DFT code gives the quasiparticle levels, and our own scripts extrapolate them in plane waves and k-points and interpolate them onto a denser mesh of k-points.", "Coordinates of k are in the reciprocal axes of the conventional cell.", "The remaining notes are on the crystal's structure and ground state.", "A real form can lie above another if it is made at high pressure or temperature. DFT can also misrank two forms, as r²SCAN puts rutile above anatase, and hcp Co above bcc."], "caution": "Some of these results are doubtful; see the notes after them.", "structure": {"cell": {"a": 6.357, "b": 6.893, "c": 8.092, "beta": 126.53}, "sites": [["Ca", "4e", 0.1847, 0.1555, 0.2809], ["S", "4e", 0.3104, 0.662, 0.1965], ["O", "4e", 0.1306, 0.6678, 0.6205], ["O", "4e", 0.1944, 0.5096, 0.2481], ["O", "4e", 0.3329, 0.6011, 0.0324], ["O", "4e", 0.4214, 0.2096, 0.1253]], "relaxed_in": "r²SCAN", "starting_structure": "a calculated one from the Materials Project"}, "values": {"band_gap_eV": 9.77, "gap_type": "direct, or nearly so", "valence_top_at": "Γ", "conduction_bottom_at": "Γ", "least_direct_gap_eV": 9.77, "numerical_error_eV": 0.09, "quasiparticle_weight_at_valence_top": 0.81, "quasiparticle_weight_at_conduction_bottom": 0.87, "gap_between_the_same_states_in_r²SCAN_eV": 7.04, "gap_between_the_same_states_with_bare_exchange_eV": 17.3}, "ground_state": {"method": "r²SCAN", "program": "dft", "energy_above_hull_meV_per_atom": 14, "band_gap_eV": 7.04, "magnetic_order": "none"}, "notes_on_the_results": {"notes": ["Other k-points, in another valley or along a flat band, lie so near an edge in energy that whether the gap is direct is too close to tell. Taken at face value, the valence band is 0.02 eV lower at a point near k = (0.33, 0, −0.3) than at Γ.", "On 27 k-points, with the screening and the empty bands cut off at 100 eV, G₀W₀'s gap is an unconverged 9.24 eV. Extrapolating the mesh, from 8 and 27 points, changes that by 0.00 eV. Extrapolating the basis, by runs with harder PAW files and cutoffs of up to 260 eV on a coarser mesh, and by a remainder that is fitted to higher cutoffs in small cells, changes it by +0.53 eV. The numerical error is about ±0.09 eV, mostly from the basis.", "Leaving out phonons usually makes so wide a gap wider than the real one, but G₀W₀ itself can fall short here, and the two errors then partly cancel: against measured gaps with the phonons' narrowing removed, G₀W₀ from r²SCAN was 0.3 eV too narrow in MgO and 0.9 in LiF.", "The remaining notes are on the crystal's structure and ground state.", "The crystal lies 14 meV per atom above another structure of this formula, a measured one (COD 9017811) in space group Cmcm."]}, "run_times": {"this_property": ["G₀W₀@r²SCAN quasiparticle energies with their ground state, 4 runs (24 atoms): from 13 s (2 k-points, 727 bands, 100 eV screening cutoff) to 66 s (2 k-points, 1,451 bands, 165 eV screening cutoff) on 4 vCPUs (Intel Xeon), summing to 2.7 min.", "G₀W₀@r²SCAN quasiparticle energies with their ground state, 2 runs (24 atoms): 19 s (3×3×3 k-mesh, 727 bands, 100 eV screening cutoff) and 32 s (2 k-points, 2,792 bands, 260 eV screening cutoff) on 16 vCPUs (AMD EPYC).", "r²SCAN single point with band energies (24 atoms, 36 k-points, bands at 10 k-points): 19 s on 4 vCPUs (Intel Xeon).", "Together these used 26 vCPU-minutes."]}}